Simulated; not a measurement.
{"reaction": "Cu(acac)(OH2) → Cu(acac) + H2O", "what": "Loss of OH2 from (acetylacetonato)(aqua)copper as a neutral molecule, in the gas", "ligands": {"acac": "acetylacetonato", "OH2": "aqua"}, "about": "Each species is calculated as one uncharged molecule in vacuum, in its lowest form found, whatever its form in a real solid, liquid or vapour. Molecules are chosen to fill series, and some have never been made.", "series": ["Loss of L from Cu(acac)L as a neutral molecule, in the gas", "Loss of OH2 from Cu(OH2)Z as a neutral molecule, in the gas"], "method": {"program": "The DFT code, in Gaussian basis sets, with all electrons and scalar relativity (X2C).", "structures": "Shapes, conformers and spins were searched with the learned potential OrbMol-v2. The lowest few of each spin were then relaxed in PBE0-D3(BJ), which also gave the harmonic vibrations. That used x2c-TZVPPall on C and H, and the energies' basis on other atoms.", "energies": "Single points on those structures, each with a search for lower electronic states, in x2c-TZVPPall (quadruple zeta from K on) with added diffuse functions, and with no counterpoise correction. Open shells are unrestricted, and so is a singlet where that lowers it. Each species has the spin that is lowest in ωB97M-V, which is the main method. ωB97M(2) is a double hybrid. Its second-order term can fail badly for a partly filled d shell, above all in the first row.", "CCSD(T)": "On restricted Hartree–Fock orbitals, in x2c-TZVPPall, plus MP2's change on going to x2c-QZVPPall with added diffuse functions. Hf to Hg instead have cc-pwCVTZ-PP and cc-pwCVQZ-PP, with core potentials. The valence is correlated, with any shells just under it, and the rest is frozen. It isn't extrapolated to a complete basis.", "thermal_terms": "An ideal gas at 1 bar, of rigid rotors with PBE0-D3(BJ)'s unscaled harmonic vibrations. The entropy of modes under about 100 cm⁻¹ is damped by Grimme's formula. Only one conformer counts, so entropies and free energies of floppy molecules are rough. All the methods share these terms, and the spin–orbit shift.", "charges_and_bond_orders": "Intrinsic charges and spin populations come from the DFT code's own form of intrinsic atomic orbitals, and bond orders are Wiberg–Mayer indices in similar orbitals.", "spin_orbit_coupling": "Only degenerate radicals' first-order lowering is counted, from their PBE0 orbitals, or for a free atom from the DFT code's built-in PBE atom."}, "check_against_measurements": "On 25 measured binding enthalpies of neutral ligands (mostly CO on transition metals, and amines and ethers on group 13), ωB97M-V is off by a mean of 13 kJ/mol (12%), and misses the marks that were set beforehand. Its changes between like molecules are 52% off, and 23 of the 27 clear ones have the right sign. The other methods' mean errors are PBE0-D3(BJ) 14% (a miss), r²SCAN-D4 17% (a miss), ωB97M(2) 27% (a miss), CCSD(T) 9.9% on 18. CCSD(T)'s leaves out 2 cases with a free Cu atom or opposed spins, withheld by a rule made after this check showed that such values can be far off.", "check_of_the_search": "Of 139 random reactions that were searched again, with 2.5 times the effort and other random starts, 0 of 263 species and 2 of 32 saddles came out over 4 kJ/mol lower. The largest fall in a barrier was 41 kJ/mol (13%). The reaction enthalpies moved by a mean of 0.1 kJ/mol (0.04%). That leaves out 1 whose repeat hadn't ended.", "products_less_reactants": {"enthalpy_at_298_K_kJ_per_mol": {"ωB97M-V": 65.9, "PBE0-D3(BJ)": 65.5, "r²SCAN-D4": 76.3, "ωB97M(2)": 71.6, "CCSD(T)": 70.0}, "agreement": "The 5 values agree on its sign. They span 11 kJ/mol, or 16% of ωB97M-V's.", "its_parts_kJ_per_mol": {"ωB97M-V electronic energy": 73.4, "spin–orbit shift": 0.0, "PBE0-D3(BJ) zero-point energy": -9.8, "heating to 298 K": 2.4}, "PBE0-D3(BJ)_entropy_at_298_K_J_per_mol_K": 125, "ωB97M-V_Gibbs_energy_at_1_bar_kJ_per_mol": {"298 K": 29, "500 K": 2, "700 K": -23}, "D3(BJ)_dispersion's_part_of_PBE0's_value_kJ_per_mol": 4.6}, "the_broken_bond_in_PBE0-D3(BJ)": {"ligand": "OH2", "distances_Å": {"Cu–O": 1.967}, "bond_order": 0.24, "relaxed_force_constant_N_per_m": 95, "ligand's_intrinsic_charge_e": 0.09, "ligand's_Bader_charge_e": 0.08, "electronic_energy_to_part_the_unrelaxed_fragments_kJ_per_mol": 100, "their_relaxation_afterwards_kJ_per_mol": {"the rest": -26, "the ligand": -1}}, "ceilings_on_the_rate": {"method": "A rough ceiling, as no path was searched: the equilibrium constant, times the rate at which the two products would rejoin if every collision of hard spheres 5 Å across did so, and at most kT/h. A barrier to rejoining, a change of spin or the need to line up makes the real rate lower, perhaps by powers of ten. It's the forward rate alone, in the high-pressure limit, so a small molecule at a reactor's pressure can be far slower, and a surface far faster. The rates aren't checked against measurements, and an error of 10 kJ/mol changes one 8-fold at 300 °C. The methods share their entropies, whose error can be tenfold too, and isn't in the spread.", "200 °C": {"log10_of_the_rate_per_s": {"ωB97M-V": 9.3, "PBE0-D3(BJ)": 9.4, "r²SCAN-D4": 8.2, "ωB97M(2)": 8.7, "CCSD(T)": 8.9}, "spread_across_methods_in_powers_of_ten": 1.2, "in_ωB97M-V": {"set_by": "the products' parting", "ΔH_kJ_per_mol": 64, "log10_of_the_prefactor_of_exp(−ΔH/RT)_per_s": 16.4}}, "300 °C": {"log10_of_the_rate_per_s": {"ωB97M-V": 10.6, "PBE0-D3(BJ)": 10.6, "r²SCAN-D4": 9.6, "ωB97M(2)": 10.0, "CCSD(T)": 10.2}, "spread_across_methods_in_powers_of_ten": 1.0, "in_ωB97M-V": {"set_by": "the products' parting", "ΔH_kJ_per_mol": 63, "log10_of_the_prefactor_of_exp(−ΔH/RT)_per_s": 16.3}}, "400 °C": {"log10_of_the_rate_per_s": {"ωB97M-V": 11.4, "PBE0-D3(BJ)": 11.4, "r²SCAN-D4": 10.6, "ωB97M(2)": 11.0, "CCSD(T)": 11.1}, "spread_across_methods_in_powers_of_ten": 0.8, "in_ωB97M-V": {"set_by": "the products' parting", "ΔH_kJ_per_mol": 62, "log10_of_the_prefactor_of_exp(−ΔH/RT)_per_s": 16.2}}}, "species": [{"species": "Cu(acac)(OH2)", "name": "(acetylacetonato)(aqua)copper", "formula": "C5H9CuO3", "spin": "singlet", "starts_relaxed": {"by the learned potential": 48, "by DFT, until clearly higher": 2}, "in_PBE0-D3(BJ)": {"bonds_to_the_centre": [{"ligand": "acac", "count": 1, "binds": "by 2 of its 2 possible donor atoms", "distances_Å": {"Cu–O": [1.844, 2.14]}, "sum_of_those_bonds'_orders": 0.46, "ligand's_intrinsic_charge_e": -0.75}, {"ligand": "OH2", "count": 1, "distances_Å": {"Cu–O": 1.967}, "bond_order": 0.24, "relaxed_force_constant_N_per_m": 95, "ligand's_intrinsic_charge_e": 0.09}], "angles_degrees": {"O–Cu–O": [81, 99, 179]}, "centre's_charge_e": {"intrinsic": 0.67, "Bader": 0.68}, "dipole_moment_D": 2.43, "highest_filled_level_eV": -5.29, "orbital_gap_eV": 4.46, "zero_point_energy_kJ_per_mol": 362.0, "entropy_at_298_K_J_per_mol_K": 453, "strongest_harmonic_infrared_bands_[cm⁻¹,km/mol]": [[687, 181], [1453, 242], [1514, 318], [1561, 412], [1653, 450]], "atoms_Å": "Cu 0.000 0.000 0.000; C -0.311 -2.929 -2.846; C -0.082 -1.576 -2.230; O -0.227 -1.554 -0.967; C 0.253 -0.515 -3.079; C 0.516 0.832 -2.753; C 0.851 1.771 -3.883; O 0.497 1.331 -1.601; H -0.183 -2.927 -3.926; H -1.320 -3.265 -2.601; H 0.382 -3.645 -2.399; H 0.316 -0.765 -4.128; H 1.829 2.219 -3.695; H 0.122 2.584 -3.895; H 0.860 1.282 -4.855; O 0.215 1.656 1.039; H 0.497 2.180 0.272; H 0.927 1.685 1.681"}}, {"species": "Cu(acac)", "name": "(acetylacetonato)copper", "formula": "C5H7CuO2", "spin": "singlet", "spins_tried": ["singlet", "triplet"], "starts_relaxed": {"by the learned potential": 30, "by DFT, until clearly higher": 2}, "in_PBE0-D3(BJ)": {"bonds_to_the_centre": [{"ligand": "acac", "count": 1, "binds": "by 2 of its 2 possible donor atoms", "distances_Å": {"Cu–O": [1.877, 1.877]}, "sum_of_those_bonds'_orders": 0.59, "ligand's_intrinsic_charge_e": -0.72}], "angles_degrees": {"O–Cu–O": [115]}, "centre's_charge_e": {"intrinsic": 0.71, "Bader": 0.69}, "dipole_moment_D": 0.89, "highest_filled_level_eV": -5.9, "orbital_gap_eV": 4.65, "zero_point_energy_kJ_per_mol": 295.5, "entropy_at_298_K_J_per_mol_K": 389, "strongest_harmonic_infrared_bands_[cm⁻¹,km/mol]": [[1438, 440], [1470, 78], [1496, 187], [1552, 335], [1607, 384]], "atoms_Å": "Cu 0.000 0.000 0.000; C -3.545 -0.303 1.868; C -2.378 0.107 1.014; O -1.358 -0.647 1.123; C -2.526 1.251 0.203; C -1.638 1.881 -0.692; C -2.121 3.107 -1.413; O -0.445 1.539 -0.979; H -4.401 0.359 1.760; H -3.230 -0.323 2.913; H -3.837 -1.321 1.603; H -3.492 1.729 0.281; H -1.451 3.939 -1.186; H -3.139 3.381 -1.148; H -2.060 2.933 -2.489"}}, {"species": "H2O", "name": "water", "formula": "H2O", "smiles": "O", "spin": "singlet"}], "run_times": ["search over shapes, conformers and spins, with the learned potential OrbMol-v2, 3 runs (3 to 18 atoms): 13 to 73 s each on 4 vCPUs (AMD EPYC, Intel Xeon).", "PBE0-D3(BJ) relaxations and vibrations, in the DFT code, 2 runs (15 to 18 atoms): 197 to 204 s each on 8 vCPUs (AMD EPYC).", "single points in four functionals, with PBE0's charges and bond orders, in the DFT code, 2 runs (15 to 18 atoms): 175 to 237 s each on 8 vCPUs (AMD EPYC).", "PBE0-D3(BJ) relaxations and vibrations, in the DFT code (3 atoms): 7 s on 4 vCPUs (AMD EPYC).", "single points in four functionals, with PBE0's charges and bond orders, in the DFT code (3 atoms): 13 s on 4 vCPUs (AMD EPYC).", "CCSD(T) in a triple-zeta basis, and MP2 in a quadruple-zeta one, in the DFT code, 2 runs (15 to 18 atoms): 225 to 875 s each on 16 vCPUs (AMD EPYC).", "CCSD(T) in a triple-zeta basis, and MP2 in a quadruple-zeta one, in the DFT code (3 atoms): 3 s on 4 vCPUs (AMD EPYC).", "PBE0-D3(BJ) single points of the two unrelaxed fragments, in the DFT code (15 atoms): 49 s on 4 vCPUs (AMD EPYC)."]}